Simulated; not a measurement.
{"formula": "C4H7N7O4", "space_group": "P-1", "property": "spin–orbit splittings at the band edges", "method": {"name": "r²SCAN with spin–orbit coupling", "program": "dft", "known_error": "In our tests on 11 semiconductors with no atom heavier than tellurium, r²SCAN's split-off energies were typically 5% under the measured ones (in Carrier and Wei, arXiv:cond-mat/0403409), while its gaps are usually too narrow, and its spin splittings have had only one test against measurement (Sakano et al., arXiv:1205.3005)."}, "notes": ["The bands, and so the gap, were made self-consistent with spin–orbit coupling, with no atom moved.", "The crystal has an inversion, which with time reversal keeps every level twofold, so no band's spins are split.", "Coordinates of k are in the reciprocal axes of the conventional cell."], "caution": "The crystal's structure or ground state is in some doubt; see the notes after the results.", "values": {"r²SCAN_gap_without_the_coupling_eV": 1.91, "r²SCAN_gap_with_the_coupling_eV": 1.91, "valence_top_at": "zone-boundary point k = (0, 0, 0.5)", "conduction_bottom_at": "near k = (0.42, 0.5, 0.25)", "valence_spin_splitting_meV": 0, "valence_spin_splitting_coefficient_α_eV_Å": 0, "conduction_spin_splitting_meV": 0, "conduction_spin_splitting_coefficient_α_eV_Å": 0}, "structure": {"cell": {"a": 6.196, "b": 6.568, "c": 10.516, "alpha": 73.35, "beta": 87.86, "gamma": 78.72}, "sites": [["C", "2i", 0.081, 0.3998, 0.1616], ["C", "2i", 0.2137, 0.7579, 0.4986], ["C", "2i", 0.323, 0.8591, 0.2559], ["C", "2i", 0.3891, 0.2343, 0.1246], ["H", "2i", 0.0588, 0.7667, 0.4503], ["H", "2i", 0.1958, 0.8832, 0.5495], ["H", "2i", 0.1784, 0.7957, 0.2433], ["H", "2i", 0.2622, 0.6017, 0.5721], ["H", "2i", 0.3185, 0.9671, 0.8819], ["H", "2i", 0.3428, 0.6985, 0.9794], ["H", "2i", 0.4582, 0.7962, 0.2004], ["O", "2i", 0.0755, 0.2417, 0.8992], ["O", "2i", 0.2782, 0.4743, 0.7996], ["O", "2i", 0.2866, 0.1486, 0.6557], ["O", "2i", 0.3783, 0.2482, 0.4476], ["N", "2i", 0.068, 0.1995, 0.2261], ["N", "2i", 0.1038, 0.4279, 0.8451], ["N", "2i", 0.2691, 0.4348, 0.0988], ["N", "2i", 0.2681, 0.0924, 0.2028], ["N", "2i", 0.378, 0.7878, 0.3959], ["N", "2i", 0.4154, 0.8221, 0.9251], ["N", "2i", 0.4189, 0.2016, 0.5673]], "relaxed_in": "r²SCAN+rVV10", "starting_structure": "a measured one from the Crystallography Open Database"}, "ground_state": {"method": "r²SCAN+rVV10", "program": "dft", "energy_above_hull_meV_per_atom": 484, "magnetic_order": "none"}, "notes_on_the_results": {"notes": ["Without the coupling, neither edge is a threefold level that lies clear of the other bands, so no split-off energy is given.", "The remaining notes are on the crystal's structure and ground state.", "Its volume ends 6% smaller than in the measured structure from which it began. The calculation leaves out thermal and zero-point expansion.", "In our tests on crystals of molecules, so narrow a gap in r²SCAN+rVV10 was typically 25 to 40% narrower than HSE06's, which may itself be too narrow."]}, "run_times": {"this_property": ["r²SCAN single point, 2 runs (44 atoms): 7 s (32 k-points) and 17 s (108 k-points) on 16 vCPUs (AMD EPYC).", "r²SCAN single point with band energies, 3 runs (44 atoms, 32 k-points): from 10 s (bands at 45 k-points) to 21 s (bands at 113 k-points) on 16 vCPUs (AMD EPYC), summing to 43 s.", "r²SCAN+SOC single point with band energies (44 atoms, 32 k-points, with a search for the band edges over many further k-points): 27 s on 16 vCPUs (AMD EPYC).", "Together these used 25 vCPU-minutes."]}}